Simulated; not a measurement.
{"series": "Core levels of the products of the adsorption of F2 on hydroxylated SiO₂", "what_changes": "its form and face", "about": "These values are gathered from the members' own records, and the series may have further members that aren't given here. A pair of members is compared in the methods that have both. The methods disagree on it if two put it in opposite orders, each by more than any stated margin, and it's otherwise too close to tell if one is within that margin. Signs are counted likewise. A percentage is null where the mean size is within the margin. Agreement between methods doesn't show that they're right.", "quantities": [{"quantity": "F 1s binding energy from the clean face's vacuum level, in eV", "methods_and_checks": ["Plane-wave PAW DFT in VASP 6.6.1, as the difference of total energies with and without a core hole, corrected on a surface for the hole's periodic images. Each functional takes the same structure, which r²SCAN+rVV10 in our DFT code relaxed, mostly from a learned potential's proposal. Each element's binding energies are tied to one measured line, so the functionals' agreement on their size shows little, and it's their changes between members that test them. The runs have a frozen core, and on our test molecules r²SCAN's 2p shifts of Al, Si, P and S were on average 6 to 7% larger than all-electron PySCF's, by up to 0.6 eV, and some metals' were off by as large a share or more. A small shift whose initial- and final-state parts nearly cancel can be off by a larger one. A member with unlike atoms of an element gives the sort that its note names. Unless the quantity names an element, that atom can be of another element from one member to the next, as the one that binds comes first. Outside metals each face has its own zero, its vacuum level, so a change of binding energy between faces includes that of their potentials, and spectra wouldn't show it as it stands. Members can differ in their site and coverage, and their own records have the known errors."], "members": [{"member": "α-quartz SiO₂(0001) with 9.7 geminal silanols per nm²", "note": "1s of F, bonded to Si of the surface; its sort is unchecked against measurements", "r²SCAN": 692.62, "HSE06": 692.57, "PBEsol": 692.52}, {"member": "α-cristobalite SiO₂(101) with 4.9 single silanols per nm²", "note": "1s of F, bonded to Si of the surface; its sort is unchecked against measurements", "r²SCAN": 692.44, "HSE06": 692.4, "PBEsol": 692.36}, {"member": "amorphous SiO₂ with 4.1 OH per nm²", "note": "1s of F, bonded to O of the surface; its own record has a doubt; its sort is unchecked against measurements. Its energy was slow to settle, probably as electrons drifted into a level that the hole pulls down, so every functional's value may include some or all of that transfer. Its values, but for PBEsol's, are from a second start, which stops sooner, with less transfer of electrons, and where a transfer is real the first may be the better.", "r²SCAN": 692.82, "HSE06": 693.19, "PBEsol": 692.59}], "agreement": {"margin": 0.1, "all methods": {"on_each_member's_sign": {"agree": 3, "disagree": 0}, "on_each_pair's_order": {"agree": 2, "disagree": 0, "too_close_to_tell": 1}}, "HSE06 against r²SCAN": {"on_each_member's_sign": {"agree": 3, "disagree": 0}, "on_each_pair's_order": {"agree": 3, "disagree": 0}, "mean_difference": 0.0933, "mean_absolute_difference_as_percent_of_the_mean_size": 0.0, "mean_absolute_difference_in_changes_between_members_as_percent_of_their_mean_size": 110.5}, "PBEsol against r²SCAN": {"on_each_member's_sign": {"agree": 3, "disagree": 0}, "on_each_pair's_order": {"agree": 2, "disagree": 0, "too_close_to_tell": 1}, "mean_difference": -0.137, "mean_absolute_difference_as_percent_of_the_mean_size": 0.0, "mean_absolute_difference_in_changes_between_members_as_percent_of_their_mean_size": 39.5}}}, {"quantity": "shift from free F2's F bonded to F, in eV", "methods_and_checks": ["Plane-wave PAW DFT in VASP 6.6.1, as the difference of total energies with and without a core hole, corrected on a surface for the hole's periodic images. Each functional takes the same structure, which r²SCAN+rVV10 in our DFT code relaxed, mostly from a learned potential's proposal. Each element's binding energies are tied to one measured line, so the functionals' agreement on their size shows little, and it's their changes between members that test them. The runs have a frozen core, and on our test molecules r²SCAN's 2p shifts of Al, Si, P and S were on average 6 to 7% larger than all-electron PySCF's, by up to 0.6 eV, and some metals' were off by as large a share or more. A small shift whose initial- and final-state parts nearly cancel can be off by a larger one. A member with unlike atoms of an element gives the sort that its note names. Unless the quantity names an element, that atom can be of another element from one member to the next, as the one that binds comes first. Outside metals each face has its own zero, its vacuum level, so a change of binding energy between faces includes that of their potentials, and spectra wouldn't show it as it stands. Members can differ in their site and coverage, and their own records have the known errors."], "members": [{"member": "α-quartz SiO₂(0001) with 9.7 geminal silanols per nm²", "note": "1s of F, bonded to Si of the surface; counted from free F2's F bonded to F; its sort is unchecked against measurements", "r²SCAN": -4.12, "HSE06": -4.17, "PBEsol": -4.33}, {"member": "α-cristobalite SiO₂(101) with 4.9 single silanols per nm²", "note": "1s of F, bonded to Si of the surface; counted from free F2's F bonded to F; its sort is unchecked against measurements", "r²SCAN": -4.31, "HSE06": -4.34, "PBEsol": -4.48}, {"member": "amorphous SiO₂ with 4.1 OH per nm²", "note": "1s of F, bonded to O of the surface; counted from free F2's F bonded to F; its own record has a doubt; its sort is unchecked against measurements. Its energy was slow to settle, probably as electrons drifted into a level that the hole pulls down, so every functional's value may include some or all of that transfer. Its values, but for PBEsol's, are from a second start, which stops sooner, with less transfer of electrons, and where a transfer is real the first may be the better.", "r²SCAN": -3.93, "HSE06": -3.54, "PBEsol": -4.25}], "agreement": {"margin": 0.1, "all methods": {"on_each_member's_sign": {"agree": 3, "disagree": 0}, "on_each_pair's_order": {"agree": 2, "disagree": 0, "too_close_to_tell": 1}}, "HSE06 against r²SCAN": {"on_each_member's_sign": {"agree": 3, "disagree": 0}, "on_each_pair's_order": {"agree": 3, "disagree": 0}, "mean_difference": 0.103, "mean_absolute_difference_as_percent_of_the_mean_size": 3.8, "mean_absolute_difference_in_changes_between_members_as_percent_of_their_mean_size": 115.8}, "PBEsol against r²SCAN": {"on_each_member's_sign": {"agree": 3, "disagree": 0}, "on_each_pair's_order": {"agree": 2, "disagree": 0, "too_close_to_tell": 1}, "mean_difference": -0.233, "mean_absolute_difference_as_percent_of_the_mean_size": 5.7, "mean_absolute_difference_in_changes_between_members_as_percent_of_their_mean_size": 39.5}}}, {"quantity": "shift from the substrate's own line, of a surface atom that the species has changed, in eV", "methods_and_checks": ["Plane-wave PAW DFT in VASP 6.6.1, as the difference of total energies with and without a core hole, corrected on a surface for the hole's periodic images. Each functional takes the same structure, which r²SCAN+rVV10 in our DFT code relaxed, mostly from a learned potential's proposal. Each element's binding energies are tied to one measured line, so the functionals' agreement on their size shows little, and it's their changes between members that test them. The runs have a frozen core, and on our test molecules r²SCAN's 2p shifts of Al, Si, P and S were on average 6 to 7% larger than all-electron PySCF's, by up to 0.6 eV, and some metals' were off by as large a share or more. A small shift whose initial- and final-state parts nearly cancel can be off by a larger one. A member with unlike atoms of an element gives the sort that its note names. Unless the quantity names an element, that atom can be of another element from one member to the next, as the one that binds comes first. Outside metals each face has its own zero, its vacuum level, so a change of binding energy between faces includes that of their potentials, and spectra wouldn't show it as it stands. Members can differ in their site and coverage, and their own records have the known errors."], "members": [{"member": "α-quartz SiO₂(0001) with 9.7 geminal silanols per nm²", "note": "2p3/2 of surface Si bonded to 3 O, and to F of the species; its sort is unchecked against measurements", "r²SCAN": 0.49, "HSE06": 0.5, "PBEsol": 0.48}, {"member": "α-cristobalite SiO₂(101) with 4.9 single silanols per nm²", "note": "2p3/2 of surface Si bonded to 3 O, and to F of the species; its sort is unchecked against measurements", "r²SCAN": 0.42, "HSE06": 0.44, "PBEsol": 0.41}, {"member": "amorphous SiO₂ with 4.1 OH per nm²", "note": "2p3/2 of surface Si bonded to 3 O, and to F of the species; its sort is unchecked against measurements", "r²SCAN": 0.28, "HSE06": 0.29, "PBEsol": 0.29}], "agreement": {"margin": 0.1, "all methods": {"on_each_member's_sign": {"agree": 3, "disagree": 0}, "on_each_pair's_order": {"agree": 2, "disagree": 0, "too_close_to_tell": 1}}, "HSE06 against r²SCAN": {"on_each_member's_sign": {"agree": 3, "disagree": 0}, "on_each_pair's_order": {"agree": 2, "disagree": 0, "too_close_to_tell": 1}, "mean_difference": 0.0133, "mean_absolute_difference_as_percent_of_the_mean_size": 3.4, "mean_absolute_difference_in_changes_between_members_as_percent_of_their_mean_size": 4.8}, "PBEsol against r²SCAN": {"on_each_member's_sign": {"agree": 3, "disagree": 0}, "on_each_pair's_order": {"agree": 2, "disagree": 0, "too_close_to_tell": 1}, "mean_difference": -0.00333, "mean_absolute_difference_as_percent_of_the_mean_size": 2.5, "mean_absolute_difference_in_changes_between_members_as_percent_of_their_mean_size": 9.5}}}]}